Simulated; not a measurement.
{"formula": "La3CuGeSe7", "space_group": "P6_3", "property": "relaxed structure and ground state", "method": {"name": "LAK", "program": "VASP 6.6.1", "in_general": "The crystal is relaxed with density functional theory in VASP, a plane-wave PAW code, using LAK, a meta-GGA functional, with spin. DFT starts from a learned potential's guess (PET-MAD or PET-OMat) where that lies near the starting structure, and from the starting structure too where the guess goes far. A few collinear magnetic orders are tried wherever a moment survives, and the relaxation keeps the starting symmetry unless such an order lowers it. All this is at 0 K, for perfectly ordered crystals, without zero-point energy, spin–orbit coupling, a Hubbard U or long-range dispersion forces. VASP gives the energies, forces and stresses, and our own optimiser moves the atoms and the cell, with the stress corrected for the finite cutoff."}, "structure": {"cell": {"a": 10.911, "c": 6.33}, "sites": [["La", "6c", 0.1293, 0.3555, 0], ["Cu", "2a", 0, 0, 0.0357], ["Ge", "2b", "1/3", "2/3", 0.4128], ["Se", "2b", "1/3", "2/3", 0.785], ["Se", "6c", 0.092, 0.2513, 0.5252], ["Se", "6c", 0.1038, 0.5819, 0.2616]], "relaxed_in": "LAK", "starting_structure": "a measured one from the Crystallography Open Database", "before_relaxation": {"space_group": "P6_3", "cell": {"a": 10.725, "c": 6.133}, "sites": [["La", "6c", 0.1296, 0.3563, 0], ["Cu", "2a", 0, 0, 0.0308], ["Ge", "2b", "1/3", "2/3", 0.4151], ["Se", "2b", "1/3", "2/3", 0.794], ["Se", "6c", 0.0925, 0.2543, 0.5158], ["Se", "6c", 0.1014, 0.5807, 0.2646]]}}, "values": {"volume_Å3_per_atom": 27.19, "density_g_per_cm3": 5.63, "formation_energy_eV_per_atom": -1.577, "band_gap_eV": 1.8, "least_direct_gap_eV": 1.81, "magnetic_order": "none"}, "measured": ["Measured at an unlisted temperature: a = 10.725 Å and c = 6.133 Å (Journal of Alloys and Compounds 335, 5, 2002; COD 1531982). The relaxed volume is 6.8% larger. In the measured cell, the relaxed fractional coordinates put every atom within 0.07 Å of its measured place."], "notes_on_the_results": {"notes": ["Relaxed La₃CuGeSe₇: space group P6_3, 24 atoms in the primitive cell, 27.19 Å³ per atom, 5.63 g/cm³", "Neighbours: La has 8 Se at 3.03 to 3.47 Å and 1 Cu at 3.41 Å. Cu has 3 Se at 2.40 Å, 2 Cu at 3.16 Å and 3 La at 3.41 Å [CuSe₃ trigonal plane]. Ge has 4 Se (1 at 2.36 and 3 at 2.39 Å) [GeSe₄ tetrahedron, angles 105 to 114°]. Se1 has 1 Ge at 2.36 Å and 3 La at 3.28 Å. Se2 has 1 Cu at 2.40 Å and 4 La at 3.03 to 3.47 Å. Se3 has 1 Ge at 2.39 Å and 3 La (1 at 3.10, 1 at 3.20 and 1 at 3.31 Å). The shortest La–Ge distance is 3.97 Å.", "Formation energy: −1.577 eV per atom, from double hcp La (space group P6_3/mmc, antiferromagnetic in LAK, unlike the real metal), fcc Cu (space group Fm-3m), Ge (space group Fd-3m) and trigonal Se (space group P3_121).", "Magnetism: no moments survive from a start with parallel spins.", "Band gap (LAK): 1.80 eV, indirect, from a point near k = (0, 0, 0.19) to a point near k = (0, 0, 0.35). At their nearest, the two edges' k-points lie 0.16 Å⁻¹ apart. The least direct gap is 1.81 eV, at a point near k = (0, 0, 0.33). Here k is in the reciprocal axes of the conventional cell."]}, "run_times": {"this_calculation": ["The learned potential PET-MAD, first guess at the structure, which DFT may not use (24 atoms): 16 s on 4 vCPUs (Intel Xeon).", "VASP, LAK single point (24 atoms, 12 k-points, spin-polarised, light settings): 48 min on 4 vCPUs (AMD EPYC).", "VASP, LAK single point (24 atoms, 45 k-points): 31 min on 16 vCPUs (Intel Xeon).", "The learned potential PET-OMat, finite-difference Hessian to precondition DFT's relaxation (24 atoms): 12 s on 4 vCPUs (AMD EPYC).", "VASP, LAK relaxation (24 atoms, 12 k-points, 11 steps): 33 min on 16 vCPUs (Intel Xeon).", "VASP, LAK single point with band energies (24 atoms, 36 k-points, bands at 67 k-points): 1.7 h on 16 vCPUs (Intel Xeon).", "Together these used 48 vCPU-hours."]}}